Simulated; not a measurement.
{"formula": "Ti2Pt3Zn2", "space_group": "R-3m", "property": "Bader charges", "method": {"name": "r²SCAN, with Bader's analysis of the density", "program": "our DFT code", "known_error": "In our tests on over 100 crystals, our DFT code's and VASP's mean charges of an element differed by 0.01 e in the median, and by about 0.3 e at most, in perchlorates, where our DFT code's match a calculation with all the electrons."}, "notes": ["Sites are numbered by element in the order of the structure's list, and are given only where an element's atoms differ by 0.05 e or more.", "A Bader charge is not an oxidation state: in a salt it's usually smaller, and in an alloy it also counts how the atoms share the space.", "Our own script averages the atoms' charges, and gives any maximum of the density on a bond between two like atoms of a non-metal or metalloid to those atoms.", "Electrons between the atoms, as in an electride, count as an atom's unless the density has a maximum there.", "The values leave out spin–orbit coupling."], "values": {"mean_charges_e": {"Ti": 1.61, "Pt": -1.32, "Zn": 0.37}, "charges_of_unlike_sites_e": {"Pt1": -1.05, "Pt2": -1.46}, "mean_basin_volumes_Å3": {"Ti": 9.8, "Pt": 21.7, "Zn": 14.1}}, "structure": {"cell": {"a": 4.419, "c": 19.995}, "sites": [["Ti", "6c", 0, 0, 0.3888], ["Pt", "3a", 0, 0, 0], ["Pt", "6c", 0, 0, 0.2579], ["Zn", "6c", 0, 0, 0.1308]], "relaxed_in": "r²SCAN", "starting_structure": "a calculated one from the Alexandria database"}, "ground_state": {"method": "r²SCAN", "program": "our DFT code", "energy_above_hull_meV_per_atom": 88, "magnetic_order": "none"}, "run_times": {"this_property": ["Our DFT code, r²SCAN single point with Bader charges (7 atoms, 864 k-points): 21 s on 4 vCPUs (Intel Xeon)."]}}